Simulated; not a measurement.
{"formula": "W2MoS6", "space_group": "P-6m2", "property": "infrared spectrum", "method": {"name": "r²SCAN+rVV10, from the harmonic vibrations at Γ and the Born charges, with the response to a field in r²SCAN", "program": "dft", "known_error": "In our tests of r²SCAN on 200 measured infrared and Raman lines of 41 crystals, half of the frequencies were within 1.6% and nine in ten within 7%, soft ones worst, but no intensity was compared with a measurement."}, "notes": ["By symmetry, the optical modes are 4A1′ + 4E″, seen in Raman spectra alone; 4A2″, seen in infrared spectra alone; and 4E′, seen in both Raman and infrared spectra.", "Only a few kinds of bond are examined in naming a mode's motion, so it may also stretch others.", "The lines are at their harmonic, transverse frequencies. Stability away from Γ wasn't calculated. Intensities are areas, averaged over directions and for a mole of the formula as it's written. A relative one has the largest as 100, and is null where symmetry forbids the line. Brackets give the direction of the field that is absorbed. Only the main shares of the kinetic energy are given.", "The values leave out spin–orbit coupling."], "caution": "Some of these results are doubtful; see the notes after them.", "structure": {"cell": {"a": 3.17, "c": 19.291}, "sites": [["W", "2g", 0, 0, 0.3231], ["Mo", "1c", "1/3", "2/3", 0], ["S", "2g", 0, 0, 0.0807], ["S", "2h", "1/3", "2/3", 0.2421], ["S", "2h", "1/3", "2/3", 0.4041]], "relaxed_in": "r²SCAN+rVV10", "starting_structure": "a calculated one from the Alexandria database"}, "values": {"infrared_active_lines": 8, "strongest_line_cm-1": 385, "its_intensity_km_per_mol": 38.8, "total_intensity_km_per_mol": 59.1, "highest_polar_longitudinal_frequency_cm-1": 473, "lines": [{"frequency_cm-1": 4, "symmetry": "E″", "relative_intensity": null, "raman_active": true, "kinetic_energy": "W 74%, S 26%"}, {"frequency_cm-1": 25, "symmetry": "E′ (⊥ c)", "relative_intensity": 0, "raman_active": true, "kinetic_energy": "Mo 45%, S 36%, W 18%"}, {"frequency_cm-1": 33, "symmetry": "A1′", "relative_intensity": null, "raman_active": true, "kinetic_energy": "W 75%, S 25%"}, {"frequency_cm-1": 44, "symmetry": "A2″ (∥ c)", "relative_intensity": 0, "raman_active": false, "kinetic_energy": "Mo 46%, S 36%, W 18%"}, {"frequency_cm-1": 286, "symmetry": "E″", "relative_intensity": null, "raman_active": true, "kinetic_energy": "S 100%", "motion": "stretches Mo–S"}, {"frequency_cm-1": 296, "symmetry": "E″", "relative_intensity": null, "raman_active": true, "kinetic_energy": "S 100%", "motion": "stretches W–S"}, {"frequency_cm-1": 297, "symmetry": "E′ (⊥ c)", "relative_intensity": 0, "raman_active": true, "kinetic_energy": "S 100%", "motion": "stretches W–S"}, {"frequency_cm-1": 355, "symmetry": "E″", "relative_intensity": null, "raman_active": true, "kinetic_energy": "S 74%, W 26%", "motion": "stretches W–S"}, {"frequency_cm-1": 356, "symmetry": "E′ (⊥ c)", "relative_intensity": 34, "raman_active": true, "kinetic_energy": "S 74%, W 26%", "motion": "stretches W–S"}, {"frequency_cm-1": 385, "symmetry": "E′ (⊥ c)", "relative_intensity": 100, "raman_active": true, "kinetic_energy": "S 60%, Mo 40%", "motion": "stretches Mo–S"}, {"frequency_cm-1": 412, "symmetry": "A1′", "relative_intensity": null, "raman_active": true, "kinetic_energy": "S 100%", "motion": "stretches Mo–S"}, {"frequency_cm-1": 422, "symmetry": "A2″ (∥ c)", "relative_intensity": 0, "raman_active": false, "kinetic_energy": "S 100%", "motion": "stretches W–S"}, {"frequency_cm-1": 425, "symmetry": "A1′", "relative_intensity": null, "raman_active": true, "kinetic_energy": "S 100%", "motion": "stretches W–S"}, {"frequency_cm-1": 439, "symmetry": "A2″ (∥ c)", "relative_intensity": 7, "raman_active": false, "kinetic_energy": "S 74%, W 25%", "motion": "stretches W–S"}, {"frequency_cm-1": 441, "symmetry": "A1′", "relative_intensity": null, "raman_active": true, "kinetic_energy": "S 75%, W 25%", "motion": "stretches W–S"}, {"frequency_cm-1": 473, "symmetry": "A2″ (∥ c)", "relative_intensity": 11, "raman_active": false, "kinetic_energy": "S 61%, Mo 39%", "motion": "stretches Mo–S"}]}, "ground_state": {"method": "r²SCAN+rVV10", "program": "dft", "energy_above_hull_meV_per_atom": 8, "magnetic_order": "none"}, "notes_on_the_results": {"notes": ["The Born charges, as means over directions and each element's atoms, are −0.35 for W, −0.72 for Mo and 0.24 for S.", "The lowest vibration at Γ, at 4 cm⁻¹, is too near zero to tell whether the crystal would distort.", "In this method a strain lowers the structure's energy, so it is mechanically unstable, and these values are for it undistorted.", "The remaining notes are on the crystal's structure and ground state.", "At its size, the gap in r²SCAN+rVV10 is typically 20 to 40% too narrow, by our tests, and can be under half the real one."]}, "run_times": {"this_property": ["r²SCAN+rVV10 finite-difference Γ-point phonons with their ground state (9 atoms, 162 k-points): 26 s on 16 vCPUs (AMD EPYC).", "r²SCAN DFPT permittivity and Born charges with their ground state (9 atoms, 162 k-points, further k-points of its own for the field's response): 47 s on 16 vCPUs (Intel Xeon).", "Together these used 19 vCPU-minutes."]}}